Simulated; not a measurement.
{"formula": "Gd2Zr2O7", "space_group": "P2_1/c", "property": "Mössbauer parameters", "of": {"nucleus": "155Gd"}, "method": {"name": "r²SCAN", "program": "dft", "known_error": "In our tests its isomer shifts missed 17 measured ones by 0.02 mm/s on average, of a range of 0.7."}, "notes": ["The parameters are for atoms at rest. Velocities are for the γ ray of 86.5 keV. The coupling is eQVzz, for the ground level's tabulated quadrupole moment Q of +1270 mb (Stone, IAEA, INDC(NDS)-0833, 2021). A site's number counts its element's sites in the structure's order.", "The isomer shift is against a source in SmPd₃, from the density at the nucleus by a straight line that is fitted to the measured shifts of 17 sites. Thirteen of those sites are in closely related silicides, and none is in an oxide. In our tests on three metals, Vzz was 0.4 to 1.6 times the measured one.", "Spin–orbit coupling is left out, which can move the gradients at and beside Gd. In our tests it moved some heavy elements' by next to nothing, and Bi's in Bi₂Se₃ by over half.", "The gradients are those of the magnetic state, whose order, uneven filling of the orbitals or slight distortion can give a site a gradient or an asymmetry that the structure's symmetry forbids.", "Where the asymmetry is near 1, the signs and Vzz's axis say little.", "The remaining notes are on the crystal's structure and ground state.", "The gap in r²SCAN is typically 20 to 30% too narrow, by our tests.", "r²SCAN can choose the wrong magnetic order, or give one to a crystal that really has none."], "caution": "The crystal's structure or ground state is in some doubt; see the notes after the results.", "values": {"sites": {"Gd1": {"isomer_shift_mm_per_s": 0.53, "quadrupole_coupling_mm_per_s": -5.82, "Vzz_1e21_V_per_m2": -13.2, "asymmetry": 0.16, "Vzz_axis": "at 50° to its shortest bond (to O)"}, "Gd2": {"isomer_shift_mm_per_s": 0.51, "quadrupole_coupling_mm_per_s": 8.92, "Vzz_1e21_V_per_m2": 20.3, "asymmetry": 0.92, "Vzz_axis": "towards a neighbouring O"}}, "mean_isomer_shift_mm_per_s": 0.52}, "structure": {"cell": {"a": 7.233, "b": 6.779, "c": 12.784, "beta": 105.23}, "sites": [["Gd", "4e", 0.0299, 0.0926, 0.3591], ["Gd", "4e", 0.1796, 0.138, 0.1111], ["Zr", "4e", 0.307, 0.5888, 0.3884], ["Zr", "4e", 0.4414, 0.6084, 0.1066], ["O", "4e", 0.0654, 0.7366, 0.8286], ["O", "4e", 0.0872, 0.0854, 0.9212], ["O", "4e", 0.1812, 0.0518, 0.5425], ["O", "4e", 0.2976, 0.1406, 0.2951], ["O", "4e", 0.3107, 0.5959, 0.232], ["O", "4e", 0.4088, 0.5796, 0.5759], ["O", "4e", 0.453, 0.6592, 0.9394]], "relaxed_in": "r²SCAN", "starting_structure": "a calculated one from the Materials Project"}, "ground_state": {"method": "r²SCAN", "program": "dft", "energy_above_hull_meV_per_atom": 98, "magnetic_order": "ferrimagnetic", "kind_of_order_is_decided_in_this_method": false}, "notes_on_the_results": {"notes": ["No hyperfine field is given, since in our tests at Eu and Gd its contact part was 3 to 8 times the whole measured field.", "The remaining notes are on the crystal's structure and ground state.", "The crystal's relaxation moved far from the starting structure.", "Another structure of this formula, one from the Materials Project in space group Fd-3m, lies 79 meV per atom below the crystal.", "The magnetic order is undecided, since the lowest states are too close to rank with confidence. Its opposed Gd moments are equal, as in an antiferromagnet, and it counts as ferrimagnetic only because no symmetry relates their sites."]}, "run_times": {"this_property": ["r²SCAN single point with electric field gradients (44 atoms, 72 k-points, spin-polarised): 59 s on 16 vCPUs (AMD EPYC)."]}}